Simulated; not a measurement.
{"formula": "Y2Sb2O", "space_group": "C2/m", "property": "electric field gradients and quadrupole couplings", "method": {"name": "r²SCAN+rVV10", "program": "dft", "known_error": "In our tests on 74 crystals, 83 quadrupole couplings of various elements lay typically 10% from the measured ones, and within 25% four times in five, though small ones can be far off."}, "notes": ["The gradients are for atoms at rest. Vzz is the tensor's principal value of largest size. A coupling is the size of eQVzz/h, for the isotope's tabulated quadrupole moment Q (Stone, IAEA, INDC(NDS)-0833, 2021). A site's number counts its element's sites in the structure's order.", "Spin–orbit coupling is left out, which can move the gradients at and beside Sb. In our tests it moved some heavy elements' by next to nothing, and Bi's in Bi₂Se₃ by over half."], "caution": "Some of these results are doubtful; see the notes after them.", "structure": {"cell": {"a": 13.022, "b": 4.093, "c": 10.911, "beta": 122.6}, "sites": [["Y", "4i", 0.0267, 0, 0.1927], ["Y", "4i", 0.1986, 0, 0.5868], ["Sb", "4i", 0.3688, 0, 0.9381], ["Sb", "4i", 0.4539, 0, 0.346], ["O", "4i", 0.2097, 0, 0.3907]], "relaxed_in": "r²SCAN+rVV10", "starting_structure": "a calculated one from the Alexandria database"}, "values": {"sites": {"Y1": {"Vzz_1e21_V_per_m2": -8.21, "asymmetry": 0.21}, "Y2": {"Vzz_1e21_V_per_m2": 9.92, "asymmetry": 0.17}, "Sb1": {"Vzz_1e21_V_per_m2": 38.9, "asymmetry": 0.0, "Vzz_axis": "towards a neighbouring Sb", "isotope": "121Sb", "quadrupole_coupling_size_MHz": 511, "highest_NQR_line_MHz": 153}, "Sb2": {"Vzz_1e21_V_per_m2": 40.7, "asymmetry": 0.12, "Vzz_axis": "towards a neighbouring Sb", "isotope": "121Sb", "quadrupole_coupling_size_MHz": 534, "highest_NQR_line_MHz": 160}, "O": {"Vzz_1e21_V_per_m2": 0.63, "asymmetry": 0.16, "isotope": "17O", "quadrupole_coupling_size_MHz": 0.391, "highest_NQR_line_MHz": 0.117}}}, "ground_state": {"method": "r²SCAN+rVV10", "program": "dft", "energy_above_hull_meV_per_atom": 87, "magnetic_order": "none"}, "notes_on_the_results": {"notes": ["By Löwdin's projections, Sb1's p orbital along the axis of Vzz holds 0.94 electrons, and the two across it 1.34 each on average; Sb2's p orbital along the axis of Vzz holds 0.98 electrons, and the two across it 1.39 each on average. These counts move charge from anions to cations, so they compare only between sites with like neighbours, and to about 0.03 electron. In our tests such counts followed large changes of a gradient, but not always those of about 10%.", "At Y1, Y2 and O, a coarser mesh of k-points may change the gradient by up to a quarter, or by 0.04 × 10²¹ V/m² where it is small."]}, "run_times": {"this_property": ["r²SCAN+rVV10 single point with electric field gradients, 2 runs (10 atoms): 14 s (864 k-points) and 22 s (1,600 k-points) on 16 vCPUs (AMD EPYC).", "r²SCAN+rVV10 single point (10 atoms, 400 k-points): 23 s on 16 vCPUs (Intel Xeon).", "Together these used 16 vCPU-minutes."]}}